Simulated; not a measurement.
{"formula": "CaMgMo2O8", "space_group": "I-4m2", "property": "relaxed structure and formation energy", "method": {"name": "r²SCAN", "program": "dft", "known_error": "On oxides and halides in our tests, it missed measured formation enthalpies by 0.07 eV per atom and volumes by 1% on average. Its competing phases and elements may have used any of our builds. Put on one zero, their energies agreed within 0.13 meV per atom in nine of ten, but about one magnetic run in fifty ended in another state."}, "notes": ["A learned potential took the relaxation's first steps, and DFT finished it. No distortion of lower symmetry was looked for, except any that an order of spins or orbitals brings, so the crystal may be unstable against one.", "The hull is built from a list of measured and predicted phases of these elements, in the same method. Most of those were relaxed by a learned potential and then loosely by DFT, which in a few left the potential's cell as it was.", "In our tests the cohesive energies of 22 transition metals missed by 0.4 eV per atom on average, and a compound carries its elements' errors in proportion.", "A label such as Mo1 counts that element's sites, in the structure's order.", "The formation energy is relative to fcc Ca, hcp Mg, bcc Mo and O₂ molecules.", "Our list of phases has no other structure of this formula, so none was compared.", "In a wide-gap oxide of Ti, V, Nb, Ta, Mo or W, the gap in r²SCAN is typically 0 to 15% below the measured edge of absorption, by our tests."], "structure": {"cell": {"a": 7.093, "c": 6.541}, "sites": [["Ca", "2a", 0, 0, 0], ["Mg", "2c", 0, 0.5, 0.25], ["Mo", "2b", 0, 0, 0.5], ["Mo", "2d", 0, 0.5, 0.75], ["O", "8i", 0.2006, 0, 0.6622], ["O", "8i", 0.308, 0, 0.0804]], "relaxed_in": "r²SCAN", "before_relaxation": {"source": "a calculated one from the Alexandria database", "space_group": "I-4m2", "cell": {"a": 7.187, "c": 6.651}, "sites": [["Ca", "2a", 0, 0, 0], ["Mg", "2c", 0, 0.5, 0.25], ["Mo", "2b", 0, 0, 0.5], ["Mo", "2d", 0, 0.5, 0.75], ["O", "8i", 0.2014, 0, 0.6624], ["O", "8i", 0.3069, 0, 0.0808]]}}, "values": {"formation_energy_eV_per_atom": -2.521, "energy_above_hull_meV_per_atom": 102, "cohesive_energy_eV_per_atom": 5.67, "band_gap_eV": 4.16, "gap_is_direct": true, "least_direct_gap_eV": 4.16, "density_g_per_cm3": 3.88, "volume_Å3_per_atom": 13.71, "magnetic_order": "none", "dimensions_of_bonding": 3, "is_polar": false, "nearest_neighbours_Å": {"Mo–O": 1.76, "Mg–O": 2.2, "Ca–O": 2.25}, "neighbours": {"Ca": "8 O (4 at 2.25 and 4 at 2.63 Å)", "Mg": "8 O (4 at 2.20 and 4 at 2.55 Å) [distorted MgO₈ triangular dodecahedron]", "Mo1": "4 O at 1.77 Å [MoO₄ tetrahedron]", "Mo2": "4 O at 1.76 Å [MoO₄ tetrahedron, angles 102 to 114°]", "O1": "1 Mo at 1.77 Å, 1 Mg at 2.20 Å and 1 Ca at 2.63 Å", "O2": "1 Mo at 1.76 Å, 1 Ca at 2.25 Å and 1 Mg at 2.55 Å"}, "shortest_distances_of_other_pairs_Å": {"Ca–Mo": 3.27, "Mg–Mo": 3.27, "Ca–Mg": 3.91, "Mo–Mo": 3.91}, "lowest_mixture_of_other_formulas": [{"formula": "CaMoO4", "space_group": "I4_1/a", "share_of_atoms": 0.5, "formation_energy_eV_per_atom": -2.755, "structure_is_from": "the Materials Project"}, {"formula": "MgMoO4", "space_group": "C2/m", "share_of_atoms": 0.5, "formation_energy_eV_per_atom": -2.492, "structure_is_from": "the Materials Project"}], "energy_above_that_mixture_meV_per_atom": 102}, "notes_on_the_results": {"notes": ["Through its 8 O, Ca shares edges with 4 Mg and 2 Mo, and corners with 4 Mo. Through its 8 O, Mg shares edges with 4 Ca and 2 Mo, and corners with 4 Mo. Through its 4 O, Mo1 shares edges with 2 Ca, and corners with 4 Mg. Through its 4 O, Mo2 shares edges with 2 Mg, and corners with 4 Ca.", "No moments survive from a start with parallel spins.", "The band gap is direct, at Γ."]}, "run_times": {"relaxation_and_ground_state": ["The learned potential PET-MAD, first guess at the structure, which DFT may not use (12 atoms): 21 s on 4 vCPUs (Intel Xeon).", "r²SCAN single point, 2 runs (12 atoms): 13 s (4×4×4 k-mesh, spin-polarised) and 14 s (256 k-points) on 4 vCPUs (AMD EPYC).", "r²SCAN relaxation (12 atoms, 4×4×4 k-mesh, 5 steps): 14 s on 4 vCPUs (AMD EPYC).", "r²SCAN single point with band energies, 2 runs (12 atoms, 4×4×4 k-mesh): 8 s (bands at 4 k-points) and 15 s (bands at 60 k-points) on 4 vCPUs (AMD EPYC).", "Together these used 5.7 vCPU-minutes."]}}